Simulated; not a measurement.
{"formula": "LiTaO3", "space_group": "R3c", "property": "Pockels effect", "method": {"name": "r²SCAN perturbation theory for χ⁽²⁾, the Raman tensors, the Born charges and the vibrations at Γ, in a clamped cell at 0 K and at low optical frequency", "program": "The DFT code, with our own scripts for combining those by Veithen, Gonze and Ghosez's formula", "known_error": "In our tests on ten bulk crystals with gaps over 1.5 eV in r²SCAN, a main entry was typically 16% from the measured one and 0.6 to 1.3 times it, but three or four times off against films of AlN and GaN, and other entries were rougher."}, "notes": ["r is in Voigt's notation, with x along a and z along c. Symmetry gives the entries that aren't listed, and all change sign in the inverted crystal.", "Each largest value is over all polarisations of the light and directions of the field. The field's sense, which isn't given, is the one that makes r positive, and its parts' signs follow that.", "A field E changes the refractive index n by −n³rE/2.", "The values leave out spin–orbit coupling.", "The remaining notes are on the crystal's structure and ground state.", "In a wide-gap oxide of Ti, V, Nb, Ta, Mo or W, the gap in r²SCAN is typically 0 to 15% below the measured edge of absorption, by our tests.", "With spin–orbit coupling a gap in r²SCAN is usually too narrow, so it needn't be nearer the real one than the gap without."], "caution": "The crystal's structure or ground state is in some doubt; see the notes after the results.", "values": {"largest_r_pm_per_V": 25.1, "largest_n3r_pm_per_V": 252, "largest_n3r_over_the_permittivity_along_the_field_pm_per_V": 7.56, "of_the_largest_r": {"light_polarised": "along c", "field": "along c", "electrons_part_pm_per_V": 2.6, "ions_part_pm_per_V": 22.6, "clamped_permittivity_along_the_field": 33.4, "vibrations_that_give_most": [{"frequency_cm-1": 215, "part_pm_per_V": 19.4, "kinetic_energy": "80% on O and 16% on Ta"}, {"frequency_cm-1": 597, "part_pm_per_V": 3.43, "kinetic_energy": "98% on O"}]}, "r_pm_per_V": {"r33": 25.1, "r51": 10.8, "r13": 7.39, "r22": 2.24}, "electrons_parts_pm_per_V": {"r33": 2.6, "r51": 0.46, "r13": 0.46, "r22": -0.08}, "ions_parts_pm_per_V": {"r33": 22.6, "r51": 10.3, "r13": 6.93, "r22": 2.32}, "refractive_indices_for_light_polarised": {"across c": 2.148, "along c": 2.157}}, "measured": ["Measured: refractive index 2.176 (at 630 nm, in the basal plane, 298 K).", "Measured: refractive index 2.188 (rhombohedral, at 600 nm, along c, 298 K).", "Measured: refractive index 2.175 (at 550 nm, in the basal plane, 300 K).", "Measured: refractive index 2.18 (point group 3m, along c, 303 K).", "Measured: refractive index 2.1066 (rhombohedral, at 2000 nm, in the basal plane).", "Measured: refractive index 2.1878 (single crystal, at 600 nm, along c, 298 K)."], "structure": {"cell": {"a": 5.137, "c": 13.801}, "sites": [["Li", "6a", 0, 0, 0], ["Ta", "6a", 0, 0, 0.2169], ["O", "18b", 0.0472, 0.3437, 0.2857]], "relaxed_in": "r²SCAN", "starting_structure": "a measured one from the Crystallography Open Database"}, "ground_state": {"method": "r²SCAN", "program": "dft", "energy_above_hull_meV_per_atom": 0, "magnetic_order": "none"}, "notes_on_the_results": {"notes": ["The electrons' response keeps r²SCAN's own gap, which is about 4.4 eV on its k-mesh, though a mesh can miss the band edges. The cell is clamped, as above its acoustic resonances, so the part that a piezoelectric strain adds is left out.", "The product n³r is largest for about the same light and field as r.", "The ratio of n³r to the clamped permittivity along the field is largest for about the same light and field as r.", "The remaining notes are on the crystal's structure and ground state.", "Learned potentials relaxed some other structures of this formula and put them higher, and DFT didn't calculate them, so one may still be lower."]}, "run_times": {"this_property": ["r²SCAN DFPT Raman tensors and χ⁽²⁾ with their ground state (10 atoms, 3×3×3 k-mesh, 6×6×6 k-mesh for the field's response in a reduced basis): 2.3 min on 16 vCPUs (AMD EPYC).", "r²SCAN DFPT Γ-point phonons, permittivity and Born charges with their ground state (10 atoms, 108 k-points, 144-point k-mesh for the field's response in a reduced basis): 72 s on 16 vCPUs (AMD EPYC).", "Together these used 56 vCPU-minutes."]}}